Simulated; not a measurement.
{"material": "amorphous SiO₂/largely crystalline HfO₂ with an oxide layer of 75% B and 25% Ti", "family": "dipole layers between amorphous silica and largely crystalline hafnia", "design": {"dopant": "B", "codopant": "Ti", "share": 25}, "added_cations_1e14_per_cm2": {"B": 5.44, "Ti": 1.81}, "method": "Learned potentials made this structure. NEP89 quenched the two films, and PET-MAD relaxed them, and then, with every mass set to 25 u, melted the middle of the stack at 5000 K, held it at 3200 K for 4.5 ps, cooled it to 1400 K in 9 ps and then to 100 K, and relaxed it. r²SCAN at 500 eV (PAW, Γ point, dipole correction) then relaxed it for up to 12 steps, towards 0.12 eV/Å. Atoms tagged 0 stayed where the potentials put them, and those tagged 2 moved as one body. The undoped stacks' and crystalline oxides' values were calculated beforehand in the DFT code, with the same PAW files. A threshold shift is the vacuum step of a blank, which is the same stack with a layer of HfO₂, less this stack's.", "check_against_measurements": "This method missed its check: for six elements, differences between mean shifts were 0.32 V off, where 0.25 was allowed and predicting no change gives 0.44. That supports a large change's direction, and not its size. The other quantities are unchecked. No measured shift was compared for B. Measured with Ti alone, in other stacks: about +0.25 V for 1 nm of its oxide (Maeng et al., Applied Physics Letters 96, 082905, 2010).", "limits": "There is no silicon channel, gate metal or fixed charge, and the layer was put at the interface by hand. The potentials have no explicit long-range electrostatics. PET-MAD's energies favour large dipoles more than r²SCAN's do, so it probably exaggerates differences between layers. The slab's free faces can set its gap. The melt's height is fixed by an assumed volume for each oxide, which the added thickness mostly repeats.", "note": "This is one small glass. Its step scatters from glass to glass by 0.6 to 1.2 V, depending on the layer, so only the mean of many is a prediction. A state's shares are as the DFT code divides it among the atoms, and another division would give other shares.", "zero_of_the_shifts": "The blank only adds HfO₂ to HfO₂, which should shift nothing, yet its vacuum step lies 0.26 ± 0.05 V from that of the stack with no layer, for an unknown cause. So the zero of these shifts is unsure by about that much, and those from the blank were mostly more negative than the measured ones. This layer's mean shift is negative from the blank and positive from the stack with no layer, so the calculation doesn't show which way it moves a threshold.", "threshold_shift_of_all_cells_V": {"mean": -0.088, "standard_error": 0.072, "cells": 128, "mean_from_the_stack_with_no_layer": 0.177}, "r2SCAN": {"vacuum_step_hafnia_less_silica_eV": 0.023, "slab_gap_eV": 2.032, "highest_filled_state_shares": {"O": 0.96, "Si": 0.0, "Hf": 0.04, "B": 0.0, "Ti": 0.0}, "lowest_empty_state_shares": {"O": 0.18, "Si": 0.0, "Hf": 0.01, "B": 0.03, "Ti": 0.78}, "threshold_shift_V": -1.641, "largest_force_left_eV_per_angstrom": 1.329, "dopants": {"B": {"effective_coordination_number": 2.96, "oxygen_bond_angstrom": 1.372, "share_of_its_oxygens_on_Si": 0.33, "share_of_its_oxygens_on_Hf": 0.67}, "Ti": {"effective_coordination_number": 4.15, "oxygen_bond_angstrom": 1.862, "share_of_its_oxygens_on_Si": 0.11, "share_of_its_oxygens_on_Hf": 0.78}}, "Si_O_Si_bridges": 43, "oxygens_on_one_Si": 10, "O_O_bonds": 0}, "structure_from_the_learned_potentials": {"cell_angstrom": [10.5, 10.5, 29.0], "elements": "O O O O Si O Si O O O O O Si O O Si Si Si O Si Si O O O Si O Si O O Si O O O Si O O O O O Si Si O O Si O O O O O Si Si O O O O O O Si Si O Si O O O Si Si O O Si O O Si O O Hf Hf O O O O O O O O O Hf Hf O Hf O Hf Hf Hf Hf O O Hf O Hf O O O O O O O O Hf Hf O Hf Hf Hf O O O Hf O O O O O O Hf O Hf O O O O O O Hf Hf O O O Hf O O O O Hf Hf B O O O O B B B Ti O B O O B O Ti O O O O O", "tags": "101100001101111010111001000011101101111100010001011101000000111001010010112112121122211212111222212212111212222211222221211211111212212111122212111111111111111111111", "positions_angstrom": [[1.529, 8.786, 9.686], [8.443, 6.073, 7.947], [5.893, 5.729, 12.055], [5.227, 9.782, 11.948], [9.724, 2.888, 8.429], [2.887, 0.908, 8.133], [4.263, 3.494, 7.101], [10.034, 6.24, 5.937], [0.363, 0.081, 11.521], [0.318, 2.609, 12.206], [4.219, 4.968, 6.434], [9.97, 6.599, 10.297], [3.375, 1.83, 9.407], [3.954, 8.193, 10.328], [0.652, 4.135, 14.477], [7.697, 0.242, 5.958], [0.505, 1.618, 10.913], [8.454, 5.959, 6.314], [6.879, 1.153, 11.878], [1.155, 3.765, 12.962], [4.951, 6.217, 13.275], [3.634, 6.554, 8.296], [2.22, 6.694, 6.131], [8.159, 2.058, 14.082], [1.938, 1.7, 7.047], [7.77, 4.581, 5.724], [6.352, 8.117, 6.218], [4.83, 7.526, 6.074], [7.819, 5.251, 10.382], [5.838, 0.346, 10.912], [7.67, 3.763, 12.533], [3.028, 2.708, 6.345], [8.934, 8.88, 9.224], [9.052, 5.615, 9.389], [8.655, 2.882, 7.241], [9.788, 1.907, 9.813], [4.258, 7.623, 12.953], [2.666, 3.157, 13.175], [2.037, 1.919, 10.362], [7.263, 0.806, 13.415], [7.491, 9.409, 8.601], [9.236, 10.458, 5.515], [0.541, 7.594, 8.032], [1.096, 9.436, 12.471], [6.641, 9.567, 5.486], [3.904, 3.24, 8.693], [10.012, 4.357, 9.063], [6.654, 10.004, 9.823], [6.643, 8.289, 7.801], [2.759, 7.497, 9.481], [7.435, 5.267, 11.948], [2.682, 9.6, 12.225], [7.672, 0.173, 7.592], [9.159, 8.113, 14.703], [0.144, 10.117, 7.799], [0.609, 8.67, 5.631], [5.844, 3.1, 6.93], [0.024, 8.908, 8.88], [0.727, 7.261, 6.432], [7.322, 1.73, 5.406], [0.757, 6.499, 11.294], [0.81, 5.156, 12.184], [2.087, 6.344, 10.384], [1.306, 0.767, 5.874], [0.179, 10.134, 6.169], [4.0, 8.769, 11.851], [0.671, 2.4, 7.847], [8.271, 6.242, 12.961], [3.73, 6.478, 6.698], [7.495, 7.1, 5.672], [4.656, 1.23, 10.224], [7.357, 3.101, 6.312], [8.185, 9.968, 13.558], [5.186, 3.134, 17.455], [7.282, 7.148, 23.166], [0.41, 3.713, 19.284], [8.524, 9.964, 15.948], [8.43, 1.898, 23.594], [3.449, 5.251, 16.992], [8.756, 3.65, 21.781], [7.184, 1.78, 19.436], [9.887, 8.865, 19.784], [3.18, 5.395, 23.591], [0.782, 3.646, 21.588], [0.743, 8.898, 23.546], [3.579, 2.138, 18.313], [0.588, 0.061, 19.5], [8.431, 8.896, 23.594], [7.197, 3.173, 18.186], [6.031, 3.65, 21.581], [3.593, 8.859, 18.254], [0.691, 8.012, 15.419], [0.678, 7.162, 19.231], [7.282, 3.648, 23.167], [3.186, 8.902, 23.59], [5.99, 8.9, 23.535], [4.622, 8.9, 22.061], [10.336, 1.901, 19.976], [9.874, 8.899, 22.072], [3.185, 1.899, 23.59], [4.586, 0.21, 17.837], [3.501, 3.648, 21.773], [0.868, 9.569, 14.082], [7.111, 9.475, 18.557], [3.314, 1.658, 16.045], [3.506, 7.149, 21.781], [0.677, 7.863, 12.185], [4.621, 1.9, 22.06], [7.285, 0.147, 23.167], [0.741, 1.9, 23.549], [9.873, 1.899, 22.073], [2.035, 3.647, 23.171], [5.914, 0.184, 19.497], [2.308, 3.371, 19.09], [8.754, 7.152, 21.776], [5.985, 5.399, 23.538], [2.035, 7.148, 23.171], [6.032, 7.147, 21.579], [0.784, 7.151, 21.587], [4.845, 7.688, 17.211], [3.505, 0.151, 21.774], [9.978, 5.948, 15.46], [4.658, 9.052, 19.905], [2.04, 0.148, 23.172], [2.24, 9.216, 16.353], [8.746, 8.832, 17.882], [6.778, 5.282, 18.026], [1.868, 0.865, 18.042], [4.524, 1.746, 19.95], [0.738, 5.403, 23.539], [7.195, 1.983, 16.56], [8.428, 5.401, 23.59], [4.619, 5.398, 22.062], [5.27, 5.976, 16.623], [5.989, 1.901, 23.534], [1.888, 9.002, 19.385], [1.128, 5.332, 17.876], [9.187, 1.454, 16.531], [7.534, 6.868, 16.519], [8.758, 0.148, 21.781], [0.784, 0.147, 21.591], [6.033, 0.148, 21.581], [5.273, 1.92, 15.669], [9.869, 5.402, 22.066], [7.701, 6.32, 17.801], [1.65, 6.348, 14.908], [10.263, 5.452, 19.99], [0.125, 7.954, 17.347], [3.733, 5.178, 13.413], [7.943, 3.413, 13.818], [3.749, 3.844, 13.664], [8.602, 9.366, 14.707], [1.898, 0.53, 16.193], [5.975, 0.64, 14.369], [0.652, 5.412, 14.953], [9.267, 3.125, 17.806], [0.426, 1.386, 15.629], [2.44, 5.73, 17.773], [5.802, 6.241, 14.675], [8.277, 6.202, 14.795], [4.793, 3.292, 14.361], [2.663, 6.85, 18.586], [9.714, 0.199, 17.975], [8.534, 6.892, 18.644], [7.97, 4.33, 14.835]]}, "structure_after_r2SCAN": {"cell_angstrom": [10.5, 10.5, 29.0], "elements": "O O O O Si O Si O O O O O Si O O Si Si Si O Si Si O O O Si O Si O O Si O O O Si O O O O O Si Si O O Si O O O O O Si Si O O O O O O Si Si O Si O O O Si Si O O Si O O Si O O Hf Hf O O O O O O O O O Hf Hf O Hf O Hf Hf Hf Hf O O Hf O Hf O O O O O O O O Hf Hf O Hf Hf Hf O O O Hf O O O O O O Hf O Hf O O O O O O Hf Hf O O O Hf O O O O Hf Hf B O O O O B B B Ti O B O O B O Ti O O O O O", "tags": "101100001101111010111001000011101101111100010001011101000000111001010010112112121122211212111222212212111212222211222221211211111212212111122212111111111111111111111", "positions_angstrom": [[1.514, 8.778, 9.683], [8.443, 6.073, 7.947], [5.63, 5.688, 11.888], [5.223, 9.732, 11.904], [9.724, 2.888, 8.429], [2.887, 0.908, 8.133], [4.263, 3.494, 7.101], [10.034, 6.24, 5.937], [0.328, 0.09, 11.386], [0.121, 2.636, 12.136], [4.219, 4.968, 6.434], [9.916, 6.628, 10.276], [3.305, 1.852, 9.405], [3.927, 8.203, 10.287], [0.72, 4.213, 14.434], [7.697, 0.242, 5.958], [0.421, 1.651, 10.865], [8.454, 5.959, 6.314], [6.664, 1.32, 11.751], [1.025, 3.763, 12.88], [4.703, 6.124, 13.152], [3.634, 6.554, 8.296], [2.22, 6.694, 6.131], [7.917, 2.153, 13.998], [1.938, 1.7, 7.047], [7.77, 4.581, 5.724], [6.352, 8.117, 6.218], [4.83, 7.526, 6.074], [7.722, 5.283, 10.291], [5.745, 0.334, 10.852], [7.478, 3.839, 12.422], [3.028, 2.708, 6.345], [8.932, 8.889, 9.218], [9.024, 5.606, 9.385], [8.655, 2.882, 7.241], [9.707, 1.894, 9.763], [4.088, 7.588, 12.889], [2.496, 3.05, 12.908], [1.943, 1.995, 10.312], [7.033, 0.906, 13.27], [7.491, 9.409, 8.601], [9.236, 10.458, 5.515], [0.541, 7.594, 8.032], [1.066, 9.496, 12.374], [6.641, 9.567, 5.486], [3.904, 3.24, 8.693], [10.012, 4.357, 9.063], [6.622, 10.013, 9.795], [6.643, 8.289, 7.801], [2.735, 7.483, 9.472], [7.2, 5.324, 11.816], [2.657, 9.654, 12.156], [7.672, 0.173, 7.592], [9.03, 8.275, 14.328], [0.144, 10.117, 7.799], [0.609, 8.67, 5.631], [5.844, 3.1, 6.93], [0.024, 8.908, 8.88], [0.727, 7.261, 6.432], [7.322, 1.73, 5.406], [0.701, 6.525, 11.271], [0.649, 5.173, 12.135], [2.043, 6.344, 10.38], [1.306, 0.767, 5.874], [0.179, 10.134, 6.169], [3.953, 8.772, 11.81], [0.671, 2.4, 7.847], [7.944, 6.392, 12.789], [3.73, 6.478, 6.698], [7.495, 7.1, 5.672], [4.521, 1.163, 10.204], [7.357, 3.101, 6.312], [8.021, 10.116, 13.197], [4.812, 3.512, 16.996], [6.545, 7.44, 22.745], [-0.302, 3.937, 18.996], [8.192, 10.105, 15.554], [7.693, 2.19, 23.173], [2.756, 4.918, 17.082], [8.019, 3.941, 21.36], [6.542, 2.153, 19.186], [9.34, 9.155, 19.395], [2.442, 5.686, 23.17], [0.045, 3.937, 21.167], [0.006, 9.189, 23.125], [2.927, 2.661, 17.82], [0.116, 0.327, 19.102], [7.694, 9.188, 23.173], [6.777, 3.408, 17.833], [5.293, 3.942, 21.16], [3.06, 8.768, 17.875], [0.436, 8.115, 15.228], [0.054, 7.409, 18.948], [6.545, 3.94, 22.746], [2.448, 9.193, 23.169], [5.252, 9.191, 23.114], [3.884, 9.192, 21.64], [9.642, 2.101, 19.582], [9.136, 9.19, 21.651], [2.447, 2.19, 23.169], [4.247, 0.583, 17.196], [2.764, 3.94, 21.352], [0.776, 9.75, 13.953], [6.63, 9.964, 18.095], [2.786, 1.952, 15.646], [2.769, 7.441, 21.36], [0.661, 7.894, 12.174], [3.884, 2.192, 21.639], [6.548, 0.439, 22.746], [0.003, 2.192, 23.128], [9.136, 2.191, 21.652], [1.298, 3.939, 22.75], [5.301, 0.535, 19.057], [1.567, 3.507, 18.883], [8.017, 7.443, 21.355], [5.248, 5.691, 23.117], [1.298, 7.44, 22.75], [5.295, 7.439, 21.158], [0.047, 7.443, 21.166], [4.232, 7.318, 17.015], [2.768, 0.443, 21.353], [9.88, 6.097, 15.056], [4.085, 9.381, 19.435], [1.302, 0.44, 22.751], [1.916, 9.338, 16.171], [8.2, 9.096, 17.496], [6.39, 5.517, 17.468], [1.463, 1.114, 17.676], [3.833, 2.035, 19.424], [0.0, 5.694, 23.118], [6.771, 2.02, 16.386], [7.69, 5.693, 23.169], [3.881, 5.69, 21.642], [4.583, 5.553, 16.384], [5.252, 2.193, 23.113], [1.357, 9.159, 18.984], [0.449, 5.487, 17.613], [8.791, 1.676, 16.133], [7.439, 7.26, 16.146], [8.02, 0.44, 21.36], [0.046, 0.439, 21.17], [5.295, 0.439, 21.16], [4.908, 1.716, 15.603], [9.132, 5.693, 21.645], [7.182, 6.678, 17.407], [1.616, 6.471, 14.958], [9.482, 5.726, 19.584], [-0.391, 8.124, 17.028], [3.471, 5.091, 13.234], [7.744, 3.524, 13.709], [3.571, 3.719, 13.462], [8.407, 9.492, 14.348], [1.509, 0.709, 15.819], [5.766, 0.632, 14.214], [0.633, 5.523, 14.817], [8.801, 3.333, 17.406], [0.038, 1.538, 15.245], [1.788, 5.715, 17.642], [5.454, 6.054, 14.59], [8.122, 6.337, 14.609], [4.575, 3.18, 14.166], [2.066, 6.899, 18.345], [9.312, 0.42, 17.552], [7.742, 7.293, 18.416], [7.862, 4.449, 14.7]]}, "run_times": ["melt and quench of 2 cells with the learned potential PET-MAD, 64 runs (165 atoms): 2,406 to 5,073 s each on 4 vCPUs (AMD EPYC, Intel Xeon).", "r²SCAN relaxation, 128 runs (165 atoms): 118 to 1,093 s each on 16 vCPUs (AMD EPYC, Intel Xeon).", "HSE06 single point, 4 runs (165 atoms): 463 to 652 s each on 16 vCPUs (AMD EPYC, Intel Xeon)."]}